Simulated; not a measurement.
{"formula": "Ni14GeSi", "space_group": "P4/mmm", "property": "relaxed structure and formation energy", "method": {"name": "r²SCAN", "program": "dft", "known_error": "On magnetic metals in our tests, it missed measured formation enthalpies by 0.08 eV per atom and volumes by 2% on average. Its competing phases and elements may have used any of our builds. Put on one zero, their energies agreed within 0.13 meV per atom in nine of ten, but about one magnetic run in fifty ended in another state."}, "notes": ["A learned potential took the relaxation's first steps, and DFT finished it. No distortion of lower symmetry was looked for, except any that an order of spins or orbitals brings, so the crystal may be unstable against one.", "The hull is built from a list of measured and predicted phases of these elements, in the same method. Most of those were relaxed by a learned potential and then loosely by DFT, which in a few left the potential's cell as it was.", "In our tests the cohesive energies of 22 transition metals missed by 0.4 eV per atom on average, and a compound carries its elements' errors in proportion.", "The states at the Fermi level are averaged over about 0.1 eV.", "A label such as Ni1 counts that element's sites, in the structure's order.", "The formation energy is relative to ferromagnetic fcc Ni, diamond Ge and diamond Si.", "Our list of phases has no other structure of this formula, so none was compared.", "r²SCAN can give a metal moments that are too large, or that the real one lacks, and can choose the wrong order."], "values": {"formation_energy_eV_per_atom": -0.131, "energy_above_hull_meV_per_atom": 39, "cohesive_energy_eV_per_atom": 4.74, "band_gap_eV": 0.0, "states_at_fermi_level_per_eV_per_atom": 1.26, "unenhanced_sommerfeld_coefficient_mJ_per_K2_per_mol_of_atoms": 2.98, "density_g_per_cm3": 8.98, "volume_Å3_per_atom": 10.66, "magnetic_order": "ferromagnetic", "kind_of_order_is_decided_in_this_method": true, "net_moment_μB_per_formula_unit": 7.64, "dimensions_of_bonding": 3, "is_polar": false, "nearest_neighbours_Å": {"Ni–Ni": 2.45, "Ni–Si": 2.46, "Ni–Ge": 2.48}, "neighbours": {"Ni1, Ni2 and Ni4": "12 Ni at 2.45 to 2.48 Å [cuboctahedron]", "Ni3": "8 Ni at 2.47 Å, 2 Ge at 2.48 Å and 2 Si at 2.48 Å [cuboctahedron]", "Ni5": "10 Ni at 2.45 to 2.50 Å, 1 Si at 2.46 Å and 1 Ge at 2.48 Å [cuboctahedron]", "Ge": "12 Ni at 2.48 Å [cuboctahedron]", "Si": "12 Ni (8 at 2.46 and 4 at 2.48 Å) [cuboctahedron]"}, "shortest_distances_of_other_pairs_Å": {"Ge–Si": 3.51}, "lowest_mixture_of_other_formulas": [{"formula": "Ni", "share_of_atoms": 0.5}, {"formula": "Ni3Ge", "space_group": "Pm-3m", "share_of_atoms": 0.25, "formation_energy_eV_per_atom": -0.244, "structure_is_from": "the Materials Project"}, {"formula": "Ni3Si", "space_group": "Pm-3m", "share_of_atoms": 0.25, "formation_energy_eV_per_atom": -0.437, "structure_is_from": "the Materials Project"}], "energy_above_that_mixture_meV_per_atom": 39}, "structure": {"cell": {"a": 4.959, "c": 6.935}, "sites": [["Ni", "1a", 0, 0, 0], ["Ni", "1c", 0.5, 0.5, 0], ["Ni", "2e", 0, 0.5, 0.5], ["Ni", "2f", 0, 0.5, 0], ["Ni", "8r", 0.2524, 0.2524, 0.2489], ["Ge", "1b", 0, 0, 0.5], ["Si", "1d", 0.5, 0.5, 0.5]], "relaxed_in": "r²SCAN", "before_relaxation": {"source": "a calculated one from the Alexandria database", "space_group": "P4/mmm", "cell": {"a": 5.019, "c": 6.974}, "sites": [["Ni", "1a", 0, 0, 0], ["Ni", "1c", 0.5, 0.5, 0], ["Ni", "2e", 0, 0.5, 0.5], ["Ni", "2f", 0, 0.5, 0], ["Ni", "8r", 0.2526, 0.2526, 0.2507], ["Ge", "1b", 0, 0, 0.5], ["Si", "1d", 0.5, 0.5, 0.5]]}}, "notes_on_the_results": {"notes": ["The relaxed crystal is itself among the listed phases, one from Alexandria."]}, "run_times": {"relaxation_and_ground_state": ["The learned potential PET-OMat, first guess at the structure, which DFT may not use (16 atoms): 9 s on 4 vCPUs (Intel Xeon).", "r²SCAN single point, 13 runs (16 atoms): from 18 s (64 k-points, spin-polarised) to 81 s (256 k-points, spin-polarised, light settings) on 4 vCPUs (Intel Xeon), summing to 11 min.", "r²SCAN single point, 4 runs (spin-polarised): from 28 s (16 atoms, 1,452 k-points) to 2.5 min (32 atoms, 726 k-points) on 16 vCPUs, summing to 4.8 min.", "r²SCAN relaxation, 3 runs: from 15 s (16 atoms, 216 k-points, 6 steps) to 77 s (32 atoms, 128 k-points, spin-polarised, 4 steps) on 16 vCPUs (Intel Xeon), summing to 1.9 min.", "r²SCAN single point with band energies (16 atoms, 1,452 k-points, bands at 144 k-points, spin-polarised): 1.9 min on 16 vCPUs (Intel Xeon).", "Together these used 3.1 vCPU-hours."]}}